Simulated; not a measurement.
{"formula": "Na3MnPu2Te6", "space_group": "C2/m", "property": "magnetic ground state among collinear orders", "method": {"name": "r²SCAN+rVV10", "program": "dft", "known_error": "On compounds of Ce, Yb and the actinides in our tests, it told rightly whether a magnet has a net moment or is an antiferromagnet in 29 of 41, and gave moments to 30 of 43 that have no magnetic order."}, "notes": ["The moments are spins alone, and a site's is that within a sphere whose radius is about 0.4 of its atom's shortest bond.", "A label such as Te1 counts that element's sites, in the structure's order.", "The values with spin–orbit coupling rest on a further run, with no atom moved and the spins started along c. All the others leave it out. A small change in an actinide's spin doesn't show that the coupling matters little.", "The polarisation is averaged over about 0.1 eV.", "A partly filled 5f shell has several states in r²SCAN, and a calculation can end in one that is up to 0.1 eV per atom above the lowest, with another gap and another ranking of the magnetic orders. In our tests, r²SCAN's volumes for metals with moments on plutonium ran from 6% too small to 10% too large.", "The moments on plutonium are the spins alone, without the orbital moment, which opposes the spin and is usually as large or larger. The real moments on plutonium, and their order, may be quite different, and in many such metals they vanish. With five 5f electrons plutonium's real moment is about 1 μB at most, and with six it is zero, so a larger spin here doesn't mean a larger real moment.", "r²SCAN+rVV10 can give a metal moments that are too large, or that the real one lacks, and can choose the wrong order."], "caution": "Some of these results are doubtful; see the notes after them.", "values": {"magnetic_order": "ferromagnetic", "kind_of_order_is_decided_in_this_method": false, "net_moment_μB_per_formula_unit": 14.0, "magnetisation_T": 0.44, "site_moments_μB": {"Mn": 4.46, "Pu": 4.8, "Te1": -0.09, "Te2": -0.09}, "spin_polarisation_at_fermi_level_percent": 100, "whole_band_gap_of_the_insulating_spin_eV": 2.07, "with_spin_orbit": {"sizes_of_spin_moments_μB": {"Mn": 4.47, "Pu": 4.58}, "net_spin_moment_μB_per_formula_unit": 13.76}, "without_it_on_the_same_k_points": {"sizes_of_spin_moments_μB": {"Mn": 4.46, "Pu": 4.8}, "net_spin_moment_μB_per_formula_unit": 14.0}, "list_of_orders": [{"order": "parallel spins", "energy_meV_per_magnetic_atom": 0}, {"order": "spins opposed in none of the Pu–Pu pairs at 4.33 Å, none of the Mn–Pu pairs at 4.38 Å and all of the Mn–Mn pairs at 7.77 Å", "energy_meV_per_magnetic_atom": 1.9}, {"order": "spins opposed in half of the Pu–Pu pairs at 4.33 Å, 1/3 of the Mn–Pu pairs at 4.38 Å and all of the Mn–Mn pairs at 7.77 Å", "energy_meV_per_magnetic_atom": 16.0}, {"order": "spins opposed in all of the Pu–Pu pairs at 4.33 Å, 2/3 of the Mn–Pu pairs at 4.38 Å and none of the Mn–Mn pairs at 7.77 Å", "energy_meV_per_magnetic_atom": 22}, {"order": "Mn opposed to Pu (spins opposed in none of the Pu–Pu pairs at 4.33 Å, all of the Mn–Pu pairs at 4.38 Å and none of the Mn–Mn pairs at 7.77 Å)", "energy_meV_per_magnetic_atom": 43}]}, "structure": {"cell": {"a": 7.63, "b": 13.075, "c": 7.765, "beta": 108.69}, "sites": [["Na", "2a", 0, 0, 0], ["Na", "4g", 0, 0.3288, 0], ["Mn", "2d", 0, 0.5, 0.5], ["Pu", "4h", 0, 0.1655, 0.5], ["Te", "4i", 0.2607, 0, 0.7315], ["Te", "8j", 0.2371, 0.3393, 0.7305]], "relaxed_in": "r²SCAN+rVV10", "starting_structure": "a calculated one from the Alexandria database"}, "ground_state": {"method": "r²SCAN+rVV10", "program": "dft", "energy_above_hull_meV_per_atom": 30}, "notes_on_the_results": {"notes": ["By their coarse meshes of k-points, the list's energies can be several meV off.", "The magnetic order is undecided, since the lowest states are too close to rank with confidence. One of them has opposed spins and no net moment, and the values are for another.", "This is the lowest state found from 14 collinear starts. The list's distances and energies, per Mn or Pu atom, are from rougher runs with fewer k-points, on the structure relaxed from parallel spins. With the full k-points, and relaxed only where that promised a gain, the best other state lies 1.8 meV per Mn or Pu atom higher. The list leaves out further states, from +22 up.", "It is a half-metal, with its gap in the minority spin. DFT can miss strong correlation in the 5f bands of plutonium, so the real states at the Fermi level may be quite different."]}}